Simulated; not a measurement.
{"formula": "PtAu3", "space_group": "C2/m", "property": "Bader charges", "method": {"name": "r²SCAN, with Bader's analysis of the density", "program": "our DFT code", "known_error": "In our tests on over 100 crystals, our DFT code's and VASP's mean charges of an element differed by 0.01 e in the median, and by about 0.3 e at most, in perchlorates, where our DFT code's match a calculation with all the electrons."}, "notes": ["A Bader charge is not an oxidation state: in a salt it's usually smaller, and in an alloy it also counts how the atoms share the space.", "Our own script averages the atoms' charges, and gives any maximum of the density on a bond between two like atoms of a non-metal or metalloid to those atoms.", "Electrons between the atoms, as in an electride, count as an atom's unless the density has a maximum there.", "The values leave out spin–orbit coupling."], "values": {"mean_charges_e": {"Pt": -0.1, "Au": 0.03}, "mean_basin_volumes_Å3": {"Pt": 17.1, "Au": 16.8}}, "structure": {"cell": {"a": 9.522, "b": 2.912, "c": 4.959, "beta": 100.56}, "sites": [["Pt", "2a", 0, 0, 0], ["Au", "2d", 0, 0.5, 0.5], ["Au", "4i", 0.2532, 0, 0.7536]], "relaxed_in": "r²SCAN", "starting_structure": "a calculated one from the Alexandria database"}, "ground_state": {"method": "r²SCAN", "program": "our DFT code", "energy_above_hull_meV_per_atom": 22, "magnetic_order": "none"}, "run_times": {"this_property": ["Our DFT code, r²SCAN single point with Bader charges (4 atoms, 3,430 k-points): 16 s on 16 vCPUs (AMD EPYC)."]}}